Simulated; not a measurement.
{"material": "amorphous SiO₂/largely crystalline HfO₂ with an oxide layer of 50% Ac and 50% Zr", "family": "dipole layers between amorphous silica and largely crystalline hafnia", "design": {"dopant": "Zr", "codopant": "Ac", "share": 50}, "added_cations_1e14_per_cm2": {"Ac": 3.63, "Zr": 3.63}, "method": "Learned potentials made this structure. NEP89 quenched the two films, and PET-MAD relaxed them, and then, with every mass set to 25 u, melted the middle of the stack at 5000 K, held it at 3200 K for 4.5 ps, cooled it to 1400 K in 9 ps and then to 100 K, and relaxed it. r²SCAN at 500 eV (PAW, Γ point, dipole correction) then relaxed it for up to 12 steps, towards 0.12 eV/Å. Atoms tagged 0 stayed where the potentials put them, and those tagged 2 moved as one body. The undoped stacks' and crystalline oxides' values were calculated beforehand in the DFT code, with the same PAW files. A threshold shift is the vacuum step of a blank, which is the same stack with a layer of HfO₂, less this stack's.", "check_against_measurements": "This method missed its check: for six elements, differences between mean shifts were 0.32 V off, where 0.25 was allowed and predicting no change gives 0.44. That supports a large change's direction, and not its size. The other quantities are unchecked. No measured shift was compared for Ac. No measured shift was compared for Zr.", "limits": "There is no silicon channel, gate metal or fixed charge, and the layer was put at the interface by hand. The potentials have no explicit long-range electrostatics. PET-MAD's energies favour large dipoles more than r²SCAN's do, so it probably exaggerates differences between layers. The slab's free faces can set its gap. The melt's height is fixed by an assumed volume for each oxide, which the added thickness mostly repeats.", "note": "This is one small glass. Its step scatters from glass to glass by 0.6 to 1.2 V, depending on the layer, so only the mean of many is a prediction. A state's shares are as the DFT code divides it among the atoms, and another division would give other shares.", "zero_of_the_shifts": "The blank only adds HfO₂ to HfO₂, which should shift nothing, yet its vacuum step lies 0.26 ± 0.05 V from that of the stack with no layer, for an unknown cause. So the zero of these shifts is unsure by about that much, and those from the blank were mostly more negative than the measured ones.", "threshold_shift_of_all_cells_V": {"mean": -0.488, "standard_error": 0.071, "cells": 126, "mean_from_the_stack_with_no_layer": -0.225}, "r2SCAN": {"vacuum_step_hafnia_less_silica_eV": -0.419, "slab_gap_eV": 3.525, "highest_filled_state_shares": {"Si": 0.03, "O": 0.93, "Hf": 0.0, "Ac": 0.04, "Zr": 0.0}, "lowest_empty_state_shares": {"Si": 0.42, "O": 0.56, "Hf": 0.0, "Ac": 0.0, "Zr": 0.02}, "threshold_shift_V": -1.181, "largest_force_left_eV_per_angstrom": 0.098, "dopants": {"Ac": {"effective_coordination_number": 6.26, "oxygen_bond_angstrom": 2.6, "share_of_its_oxygens_on_Si": 0.37, "share_of_its_oxygens_on_Hf": 0.63}, "Zr": {"effective_coordination_number": 4.62, "oxygen_bond_angstrom": 2.028, "share_of_its_oxygens_on_Si": 0.35, "share_of_its_oxygens_on_Hf": 0.59}}, "Si_O_Si_bridges": 41, "oxygens_on_one_Si": 13, "O_O_bonds": 0}, "structure_from_the_learned_potentials": {"cell_angstrom": [10.5, 10.5, 30.0], "elements": "Si Si Si Si O Si O O O O O O O O Si O Si O O O O Si Si O Si O Si Si O Si O Si O O Si O O Si Si O Si O O O Si O Si O O O O O O O O Si O O O Si O O O O O O Si O O O Si O O O O Hf Hf Hf O O Hf O Hf O Hf O O Hf O O Hf Hf O O Hf Hf O O Hf Hf O O O O Hf O O Hf O Hf O O Hf O O O O O O O Hf O O O O Hf Hf O O O O O Hf Hf O O O O O O O O Hf Hf O O O Ac O Ac Zr Zr O Ac O O O Ac Zr Zr O O O O O O", "tags": "1011010101001010100110011001000000101001000111001101111100101101010111101222222221111221111221211111112211122121212122121112112122111222121222221111111111111111111111", "positions_angstrom": [[3.92, 0.502, 11.787], [0.029, 0.477, 6.455], [7.471, 1.922, 15.013], [1.394, 0.962, 10.053], [0.359, 4.674, 5.816], [10.119, 3.465, 10.804], [9.82, 3.483, 7.838], [4.54, 1.776, 12.494], [0.684, 6.24, 8.026], [8.251, 1.633, 13.685], [0.181, 1.954, 5.804], [3.672, 9.9, 8.108], [5.327, 4.569, 13.138], [10.15, 7.222, 5.827], [4.323, 4.092, 9.636], [7.643, 7.976, 5.905], [10.304, 6.118, 9.425], [6.54, 6.491, 7.703], [8.519, 3.264, 5.535], [4.74, 10.481, 10.45], [4.309, 7.349, 13.178], [5.299, 6.483, 8.715], [2.772, 0.63, 7.506], [6.274, 0.86, 15.397], [9.142, 8.418, 11.287], [7.267, 3.893, 7.758], [9.726, 9.904, 8.976], [6.64, 4.692, 14.047], [4.418, 3.445, 8.207], [9.18, 8.419, 6.332], [9.658, 9.838, 5.656], [4.358, 3.107, 6.636], [4.987, 6.878, 5.624], [2.139, 1.494, 8.734], [9.729, 4.513, 13.622], [1.559, 10.446, 6.664], [3.268, 8.4, 10.664], [0.732, 6.16, 6.396], [6.57, 6.749, 6.115], [5.268, 8.029, 9.217], [3.713, 6.039, 6.287], [9.44, 8.628, 7.951], [3.912, 6.239, 7.891], [5.612, 3.141, 17.708], [4.208, 9.208, 9.562], [3.685, 9.79, 12.836], [8.556, 4.02, 8.712], [9.779, 0.637, 7.9], [7.924, 7.637, 11.938], [10.455, 5.962, 13.306], [2.232, 6.563, 5.894], [0.313, 2.037, 10.544], [5.331, 5.313, 9.848], [1.787, 7.844, 12.734], [8.619, 3.297, 10.147], [1.512, 6.412, 13.449], [7.074, 5.351, 5.464], [8.817, 5.601, 9.036], [8.148, 4.956, 13.497], [9.993, 3.36, 6.227], [0.388, 4.794, 10.259], [2.374, 0.797, 11.306], [3.708, 4.437, 5.939], [0.698, 10.046, 9.695], [3.584, 1.677, 6.547], [10.027, 3.493, 12.4], [7.146, 3.866, 6.133], [9.117, 9.86, 15.332], [10.172, 7.409, 10.39], [8.723, 9.643, 10.204], [3.307, 8.288, 12.324], [5.812, 2.971, 5.903], [7.55, 2.439, 20.242], [0.795, 6.63, 24.483], [7.799, 6.63, 24.476], [4.298, 0.011, 23.005], [6.048, 2.675, 24.106], [7.798, 0.013, 23.007], [6.048, 4.146, 22.713], [9.55, 6.674, 22.52], [9.547, 2.675, 24.112], [1.919, 2.489, 13.689], [0.868, 6.684, 16.886], [3.492, 4.11, 15.013], [1.735, 3.051, 15.637], [6.049, 6.674, 22.52], [9.549, 4.146, 22.721], [4.731, 4.116, 19.243], [6.329, 5.528, 18.722], [2.836, 3.449, 19.057], [9.56, 9.72, 20.319], [7.798, 5.261, 23.002], [7.794, 3.823, 24.533], [2.339, 0.384, 18.908], [0.798, 5.263, 23.008], [4.154, 6.047, 14.702], [3.153, 1.87, 16.597], [4.044, 9.945, 16.826], [1.104, 4.464, 19.043], [2.571, 1.681, 20.393], [0.86, 1.146, 15.887], [4.666, 2.506, 20.374], [2.545, 1.426, 22.523], [2.547, 9.399, 22.722], [9.268, 3.189, 20.719], [0.79, 0.06, 20.945], [3.419, 3.603, 10.765], [0.796, 0.013, 23.008], [6.05, 1.423, 22.522], [6.254, 6.715, 20.311], [2.544, 6.677, 22.524], [9.952, 6.101, 18.428], [4.298, 5.262, 23.004], [4.584, 5.484, 20.775], [4.3, 6.628, 24.478], [1.967, 6.552, 15.028], [9.547, 9.397, 22.716], [4.299, 3.82, 24.531], [1.193, 4.511, 16.973], [6.049, 9.395, 22.716], [6.111, 1.018, 20.337], [7.761, 10.434, 20.941], [8.022, 5.161, 20.893], [0.797, 1.38, 24.483], [9.603, 6.592, 15.941], [9.503, 6.535, 20.306], [2.548, 2.675, 24.108], [4.228, 0.083, 20.896], [7.796, 9.072, 24.533], [0.795, 9.073, 24.534], [0.215, 8.099, 20.351], [2.04, 6.292, 18.737], [2.061, 10.491, 17.029], [2.547, 7.925, 24.11], [4.298, 9.07, 24.532], [0.798, 3.823, 24.536], [7.974, 7.856, 20.184], [7.798, 1.38, 24.482], [1.428, 8.611, 17.236], [4.297, 1.378, 24.477], [2.548, 4.148, 22.719], [9.547, 1.426, 22.526], [6.048, 7.924, 24.106], [9.547, 7.924, 24.106], [6.299, 5.964, 15.002], [0.476, 5.209, 20.884], [9.62, 3.647, 18.843], [2.568, 8.245, 20.119], [8.286, 1.915, 16.451], [8.276, 7.82, 14.314], [3.493, 3.464, 12.947], [8.184, 10.375, 16.955], [9.452, 10.202, 18.442], [10.391, 0.748, 13.587], [5.042, 8.02, 19.356], [6.802, 3.424, 15.058], [0.808, 2.688, 20.439], [8.204, 4.591, 17.189], [5.077, 1.41, 16.911], [5.226, 8.414, 17.368], [9.859, 9.159, 12.555], [10.195, 3.757, 14.945], [4.298, 7.001, 16.432], [7.036, 8.656, 16.642], [2.527, 5.311, 12.864], [6.172, 0.366, 18.344]]}, "structure_after_r2SCAN": {"cell_angstrom": [10.5, 10.5, 30.0], "elements": "Si Si Si Si O Si O O O O O O O O Si O Si O O O O Si Si O Si O Si Si O Si O Si O O Si O O Si Si O Si O O O Si O Si O O O O O O O O Si O O O Si O O O O O O Si O O O Si O O O O Hf Hf Hf O O Hf O Hf O Hf O O Hf O O Hf Hf O O Hf Hf O O Hf Hf O O O O Hf O O Hf O Hf O O Hf O O O O O O O Hf O O O O Hf Hf O O O O O Hf Hf O O O O O O O O Hf Hf O O O Ac O Ac Zr Zr O Ac O O O Ac Zr Zr O O O O O O", "tags": "1011010101001010100110011001000000101001000111001101111100101101010111101222222221111221111221211111112211122121212122121112112122111222121222221111111111111111111111", "positions_angstrom": [[3.933, 0.476, 11.783], [0.029, 0.477, 6.455], [7.445, 1.881, 14.952], [1.398, 0.948, 10.051], [0.359, 4.674, 5.816], [10.121, 3.443, 10.796], [9.82, 3.483, 7.838], [4.558, 1.749, 12.478], [0.684, 6.24, 8.026], [8.205, 1.626, 13.606], [0.181, 1.954, 5.804], [3.672, 9.9, 8.108], [5.345, 4.534, 13.075], [10.15, 7.222, 5.827], [4.324, 4.08, 9.642], [7.643, 7.976, 5.905], [10.308, 6.108, 9.426], [6.54, 6.491, 7.703], [8.519, 3.264, 5.535], [4.75, 10.465, 10.441], [4.3, 7.301, 13.111], [5.299, 6.483, 8.715], [2.772, 0.63, 7.506], [6.27, 0.803, 15.338], [9.13, 8.388, 11.258], [7.267, 3.893, 7.758], [9.726, 9.904, 8.976], [6.647, 4.648, 14.002], [4.418, 3.445, 8.207], [9.18, 8.419, 6.332], [9.658, 9.838, 5.656], [4.358, 3.107, 6.636], [4.987, 6.878, 5.624], [2.139, 1.494, 8.734], [9.742, 4.486, 13.609], [1.559, 10.446, 6.664], [3.258, 8.385, 10.629], [0.732, 6.16, 6.396], [6.57, 6.749, 6.115], [5.275, 8.033, 9.198], [3.713, 6.039, 6.287], [9.44, 8.628, 7.951], [3.912, 6.239, 7.891], [5.631, 3.032, 17.682], [4.209, 9.203, 9.556], [3.689, 9.753, 12.816], [8.556, 4.02, 8.712], [9.779, 0.637, 7.9], [7.919, 7.562, 11.851], [10.462, 5.931, 13.28], [2.232, 6.563, 5.894], [0.306, 2.016, 10.521], [5.317, 5.313, 9.844], [1.782, 7.806, 12.693], [8.618, 3.285, 10.138], [1.524, 6.368, 13.406], [7.074, 5.351, 5.464], [8.817, 5.601, 9.036], [8.164, 4.916, 13.476], [9.993, 3.36, 6.227], [0.384, 4.77, 10.236], [2.388, 0.773, 11.286], [3.708, 4.437, 5.939], [0.706, 10.035, 9.672], [3.584, 1.677, 6.547], [10.041, 3.47, 12.383], [7.146, 3.866, 6.133], [9.158, 9.826, 15.293], [10.197, 7.414, 10.356], [8.716, 9.639, 10.188], [3.296, 8.258, 12.291], [5.812, 2.971, 5.903], [7.64, 2.324, 20.205], [0.859, 6.545, 24.44], [7.863, 6.544, 24.433], [4.362, -0.074, 22.963], [6.111, 2.59, 24.063], [7.862, -0.072, 22.964], [6.112, 4.061, 22.67], [9.614, 6.589, 22.478], [9.611, 2.59, 24.07], [1.932, 2.46, 13.66], [0.915, 6.623, 16.862], [3.512, 4.094, 14.97], [1.768, 2.993, 15.616], [6.113, 6.588, 22.478], [9.612, 4.061, 22.679], [4.785, 4.023, 19.204], [6.377, 5.424, 18.686], [2.893, 3.35, 19.018], [9.622, 9.638, 20.272], [7.862, 5.176, 22.96], [7.858, 3.738, 24.49], [2.404, 0.332, 18.842], [0.862, 5.178, 22.966], [4.185, 6.023, 14.667], [3.188, 1.81, 16.513], [4.063, 9.875, 16.775], [1.169, 4.393, 19.003], [2.63, 1.6, 20.346], [0.878, 1.116, 15.869], [4.74, 2.418, 20.341], [2.608, 1.341, 22.481], [2.611, 9.314, 22.679], [9.345, 3.118, 20.672], [0.863, -0.034, 20.897], [3.407, 3.563, 10.742], [0.86, -0.072, 22.966], [6.114, 1.338, 22.48], [6.306, 6.615, 20.251], [2.608, 6.592, 22.482], [10.026, 6.026, 18.393], [4.362, 5.176, 22.962], [4.641, 5.395, 20.747], [4.363, 6.543, 24.436], [1.998, 6.503, 14.976], [9.611, 9.312, 22.674], [4.362, 3.736, 24.489], [1.226, 4.443, 16.934], [6.112, 9.31, 22.674], [6.181, 0.926, 20.284], [7.811, 10.329, 20.902], [8.088, 5.068, 20.859], [0.861, 1.295, 24.441], [9.654, 6.493, 15.911], [9.561, 6.46, 20.26], [2.612, 2.59, 24.066], [4.288, -0.016, 20.857], [7.86, 8.986, 24.491], [0.858, 8.988, 24.491], [0.268, 8.017, 20.296], [2.098, 6.216, 18.687], [2.088, 10.431, 16.978], [2.61, 7.84, 24.067], [4.362, 8.985, 24.49], [0.862, 3.738, 24.493], [8.021, 7.754, 20.139], [7.862, 1.295, 24.44], [1.448, 8.56, 17.132], [4.361, 1.294, 24.435], [2.612, 4.062, 22.677], [9.611, 1.341, 22.484], [6.112, 7.838, 24.063], [9.611, 7.839, 24.064], [6.322, 5.934, 14.94], [0.519, 5.113, 20.846], [9.704, 3.564, 18.805], [2.655, 8.19, 20.142], [8.298, 1.857, 16.366], [8.314, 7.741, 14.272], [3.497, 3.44, 12.935], [8.233, 10.33, 16.91], [9.494, 10.146, 18.408], [10.368, 0.749, 13.568], [5.103, 7.93, 19.308], [6.775, 3.383, 15.015], [0.878, 2.601, 20.424], [8.332, 4.518, 17.092], [5.09, 1.326, 16.868], [5.286, 8.386, 17.34], [9.838, 9.118, 12.523], [10.2, 3.705, 14.917], [4.352, 6.985, 16.374], [7.082, 8.618, 16.592], [2.514, 5.265, 12.785], [6.209, 0.267, 18.297]]}, "run_times": ["melt and quench of 2 cells with the learned potential PET-MAD, 64 runs (166 atoms): 3,029 to 5,940 s each on 4 vCPUs (AMD EPYC, Intel Xeon).", "r²SCAN relaxation, 128 runs (166 atoms): 300 to 3,095 s each on 16 vCPUs (AMD EPYC, Intel Xeon).", "HSE06 single point, 4 runs (166 atoms): 790 to 1,558 s each on 16 vCPUs (AMD EPYC, Intel Xeon)."]}